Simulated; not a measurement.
{"formula": "CaPdZnGe2", "space_group": "I-4m2", "property": "orbital make-up of the electronic states", "method": {"name": "r²SCAN, with Löwdin's projections of the states", "program": "our DFT code", "known_error": "In our tests on 61 crystals, our DFT code and VASP agreed within 0.05 eV on a centre and 1 point on a share nine times in ten, but another choice of orbitals often changes a share by 10 to 60% of itself, and typically moves a centre by 0.1 eV, or by 0.3 for an early metal's d and 0.7 for a metal's p."}, "notes": ["Our DFT code projects the states on free atoms' orbitals, made orthogonal by Löwdin's method, and our own script averages over energy, so counts and shares are approximate.", "A shell's centre is the mean energy of the middle 80% of its filled states, over all its element's atoms, and its marks are the means around their 10% and 90% points. Its count includes its share of the bonds, so a formally empty shell has one too.", "In our tests against measurement (in arXiv:1505.05245 and arXiv:2007.11150), r²SCAN put the d states of Zn and Cd 1.6 to 3.2 eV too high.", "Energies are from the Fermi level, and states are counted down to −12 eV, or −17 for Zn 3d, Ge 4s and Ge 4p. A shell may have gaps between its marks, so its centre is a mean and needn't be a level. Weight in a distant band can pull a mark far out, and the centre too.", "Densities of states are of both spins, and are converged to about 5%, except beside narrow peaks and in dips. Those at the Fermi level are averaged over about 0.1 eV, so beside a steep edge they take in its tail.", "The rest of the states lies in shells that aren't named, such as most elements' outer s, or in no orbital, as between the atoms. Most metals' empty p shells aren't projected on, so their neighbours' counts and shares take in part of that weight.", "The empty d shell of Ca is projected on for the shares, and not for the counts.", "The d shell of Ca is wide enough to take in part of the neighbours' states, so its weight at the Fermi level can be too high."], "values": {"filled_shells": {"Pd 4d": {"electrons_per_atom": 9.4, "centre_eV": -3.34, "lower_mark_eV": -4.8, "upper_mark_eV": -1.5}, "Zn 3d": {"electrons_per_atom": 10.0, "centre_eV": -7.6, "lower_mark_eV": -7.9, "upper_mark_eV": -7.2}, "Ge 4s": {"electrons_per_atom": 1.5, "centre_eV": -8.94, "lower_mark_eV": -10.8, "upper_mark_eV": -3.0}, "Ge 4p": {"electrons_per_atom": 3.5, "centre_eV": -3.07, "lower_mark_eV": -6.7, "upper_mark_eV": -0.6}}, "states_at_the_fermi_level_per_eV_per_atom": 0.29, "mean_states_per_eV_per_atom_in_ranges_from_the_fermi_level": {"−1.5 to 0 eV": 0.46, "−0.3 to 0 eV": 0.36, "0 to 0.3 eV": 0.26, "0 to 1.5 eV": 0.21}, "shares_at_the_fermi_level_percent": {"Ge 4p": 50, "Pd 4d": 18, "Ca 3d": 16, "Ge 4s": 5, "Zn 3d": 1, "the rest": 10}, "states_at_the_fermi_level_per_eV_per_atom_of_its_element": {"Ca 3d": 0.23, "Pd 4d": 0.26, "Zn 3d": 0.015, "Ge 4s": 0.036, "Ge 4p": 0.36}}, "structure": {"cell": {"a": 4.174, "c": 10.668}, "sites": [["Ca", "2a", 0, 0, 0], ["Pd", "2c", 0, 0.5, 0.25], ["Zn", "2d", 0, 0.5, 0.75], ["Ge", "4e", 0, 0, 0.3848]], "relaxed_in": "r²SCAN", "starting_structure": "a calculated one from the Alexandria database"}, "ground_state": {"method": "r²SCAN", "program": "our DFT code", "energy_above_hull_meV_per_atom": 0, "magnetic_order": "none"}, "notes_on_the_results": {"notes": ["Within 1.5 eV of the Fermi level the density of states, per eV and atom and averaged over about 0.1 eV, is highest (0.54) at −1.10 eV. Within 1.5 eV of the Fermi level it is lowest (0.15) at +1.45 eV."]}, "run_times": {"this_property": ["Our DFT code, r²SCAN single point with density of states, 2 runs (5 atoms, 9×9×9 k-mesh, 17×17×17 k-mesh for the density of states): 41 to 68 s each on 4 vCPUs (AMD EPYC).", "Of these, the runs added for the analysis of the shells (methods run: r²SCAN) used 4.5 vCPU-minutes.", "Of these, the runs added for the analysis of the Fermi level (methods run: r²SCAN) used 2.7 vCPU-minutes.", "A calculation may also rest on runs that weren't added for it."]}}